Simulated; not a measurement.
{"material": "FeAl on β-Ga₂O₃(010)", "family": "contacts to zinc oxide and gallium oxide", "design": {"semiconductor": "beta-Ga2O3", "face": "(010)", "contact": "FeAl"}, "method": "Our DFT code. The contact is strained by up to 7% to fit the semiconductor's face, in up to eight orientations. For each, the learned potential PET-MAD searches where the two crystals end and how their outer atoms lie. Cells are ranked by its interface energy plus its energy for straining 1 nm of the contact. The lowest four, of those within 0.4 J/m² of the lowest, are relaxed in r²SCAN with PAW at 480 eV. Each alternates semiconductor and contact, with no vacuum and two interfaces, which are searched separately. Unless the face is polar, its barrier is the mean of the two. The electrostatic potential in the semiconductor's middle places the bulk's HSE06 band edges against r²SCAN's Fermi level, and the result is the mean over the cells. A cell's k-mesh is shifted to leave out the zone's centre and its other high-symmetry points, so that r²SCAN's narrow gap holds the Fermi level back less. VASP supplied the edges' small steps from the k-mesh to the true extrema, and the valence edge's rise by spin–orbit coupling.", "check_against_measurements": {"summary": "This method failed its comparison with measurements on such contacts. Against published electron barriers of 28 contacts on ZnO and β-Ga₂O₃, it was 0.57 eV off (root mean square), and 0.28 eV too low on average. The difference between two contacts was 0.75 eV off, which is worse than the 0.25 eV of predicting none, as it makes barriers vary with the metal far more than measured ones do. Compounds and interface energies are unchecked. That comparison came before the search was made to favour stoichiometric faces, and a rerun of most of its cases was still worse than predicting none. The calculated gaps of ZnO and β-Ga₂O₃ are only 2.50 and 4.19 eV, against a measured 3.35 (as quoted in Allen's thesis, University of Canterbury, 2008) and 4.88 (as quoted by Mock et al., Physical Review B 96, 245205, 2017), so hole barriers are probably too low. So these values are this method's, and aren't known to be a real contact's.", "properties": {}}, "no_result": "2 of its 2 cells gave no result, as their electrons didn't reach self-consistency, their distances or energies were impossible, or their runs were lost.", "run_times": ["structure search with the learned potential PET-MAD, 2 runs (227 to 242 atoms): 1,129 to 1,270 s each on 16 vCPUs (AMD EPYC)."]}